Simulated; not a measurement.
{"formula": "VSe2O6", "space_group": "P4cc", "property": "spontaneous polarisation and its reversal", "method": {"name": "r²SCAN+U (U = 1 eV on V), with a search for a non-polar structure from which the Berry phase could be followed, at 0 K", "program": "The DFT code, with our own scripts for that search", "known_error": "The error of these figures isn't known, since our tests against measurement counted no such run."}, "notes": ["References were sought only in the crystal's primitive cell. An antipolar order that needs a larger cell wasn't tried, and could lie far lower, even below the crystal.", "The remaining notes are on the crystal's structure and ground state.", "A real form can lie above another if it is made at high pressure or temperature. DFT can also misrank two forms, as r²SCAN puts rutile above anatase, and hcp Co above bcc.", "r²SCAN+U can choose the wrong magnetic order, or give one to a crystal that really has none.", "A U can give moments to a compound with one d electron that really has none, as it does the metal SrVO₃, and VO₂, whose ions really pair."], "caution": "Some of these results are doubtful; see the notes after them.", "values": {"spontaneous_polarisation_μC_per_cm2": null, "switching_barrier_upper_bound_meV_per_atom": null, "polar_well_depth_upper_bound_meV_per_atom": null, "ideal_switching_field_upper_bound_MV_per_cm": null}, "structure": {"cell": {"a": 11.269, "c": 7.845}, "sites": [["V", "2a", 0, 0, 0], ["V", "2b", 0.5, 0.5, 0.2477], ["V", "4c", 0, 0.5, 0.074], ["Se", "8d", 0.1021, 0.2406, 0.1716], ["Se", "8d", 0.2825, 0.3679, 0.5679], ["O", "2a", 0, 0, 0.2921], ["O", "2b", 0.5, 0.5, 0.4562], ["O", "4c", 0, 0.5, 0.2789], ["O", "8d", 0.0926, 0.3512, 0.0296], ["O", "8d", 0.1216, 0.1228, 0.5423], ["O", "8d", 0.1446, 0.4049, 0.5211], ["O", "8d", 0.2546, 0.2548, 0.7335], ["O", "8d", 0.3277, 0.4748, 0.7057]], "relaxed_in": "r²SCAN+U (U = 1 eV on V)", "starting_structure": "a calculated one from the Materials Project"}, "ground_state": {"method": "r²SCAN+U", "program": "dft", "energy_above_hull_meV_per_atom": 15, "magnetic_order": "ferrimagnetic", "kind_of_order_is_decided_in_this_method": false}, "notes_on_the_results": {"notes": ["No polarisation or barrier is given. The reference is a non-polar structure halfway to the reversed crystal, but it came out with no gap, or one under 0.15 eV, which in a magnet may be a failing of the calculation. Each atom is taken straight to a nearby place of its kind in the reversed copy, so routes on which a group turns far, and most on which layers slide, aren't tried.", "Relaxed with its symmetry held, the reference has space group P4/mcc, and came out 347 meV per atom above the crystal.", "With its own axes and origin, it has a = 11.929 Å and c = 7.072 Å, with V at 2a (0, 0, 0.25), V at 2d (0.5, 0.5, 0), V at 4e (0, 0.5, 0), Se at 8m (0.0656, 0.214, 0), Se at 8m (0.2546, 0.6703, 0), O at 2b (0, 0, 0), O at 2c (0.5, 0.5, 0.25), O at 4f (0, 0.5, 0.25), O at 8j (0.2577, 0.2577, 0.25), O at 8k (0.1746, 0, 0.25), O at 8m (0.0662, 0.3497, 0), O at 8m (0.1617, 0.5648, 0) and O at 8m (0.381, 0.6174, 0).", "Another reference, in space group P4/mcc, lies 507 meV per atom above the crystal. It gives no polarisation, since it came out with no gap, or one under 0.15 eV, which in a magnet may be a failing of the calculation.", "The reference lies so high that it says little of how firmly the crystal is polar, and no depth is given for the polar well.", "With a U this crystal's electrons have several states, which weren't searched again in the reference. That could therefore lie lower, so its energy, the well's depth and the field aren't given as values. Where a reference slides back into the crystal, it is relaxed again from a symmetric filling of the orbitals, which can leave it tens of meV per atom too high.", "The remaining notes are on the crystal's structure and ground state.", "The crystal lies 15 meV per atom above another structure of this formula, one built by analogy with a form of MnSe₂O₆, in space group P2_1/c.", "The magnetic order is undecided, since the lowest states are too close to rank with confidence.", "The gap depends on the order: in r²SCAN+U and on the same k-points, another state, with opposed spins and no net moment, has a gap that is 0.20 eV wider."]}, "run_times": {"this_property": ["r²SCAN+U relaxation, 5 runs (72 atoms, spin-polarised): from 2.1 min (8 k-points, 6 steps) to 15 min (90 k-points, 7 steps) on 16 vCPUs (Intel Xeon), summing to 40 min.", "r²SCAN+U single point, 2 runs (72 atoms, spin-polarised): 4.1 min (175 k-points) and 6.6 min (90 k-points) on 16 vCPUs (Intel Xeon).", "r²SCAN+U relaxation, unconverged (72 atoms, 8 k-points, spin-polarised, 30 steps): 7.1 min on 16 vCPUs (Intel Xeon).", "Together these used 15 vCPU-hours."]}}